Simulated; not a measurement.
{"layers_of": "Mo", "formula": "Mo", "series": "Only the coverage changes.", "face": "tetragonal MoSi₂(110)", "about": "Part of a network of reactions for the thermal atomic layer deposition of MoSi2 on itself. The slab was cut from the crystal at rev-vdW-DF2's lattice (a = 3.215, c = 7.867 Å), and is 6.8 Å thick, with its lowest 50% of atoms held and Mo and Si outermost. In rev-vdW-DF2 its surface energy is 8% above that of the lowest face that was tried, (112), at chemical potentials midway between those of the film's equilibria with its two neighbouring solids. In rev-vdW-DF2's tests of this slab with Cl, CO and an adatom, a finer k-mesh than the energies' moved an energy of adsorption by up to 0.005 eV (0.2%), a wider cell (where the site was the same) by 0.007 eV (0.3%), and more held layers by 0.04 eV (2.1%), where the percentages are of those energies' mean size. The film is taken to be this form of the crystal, though it may grow in another, or be amorphous.", "method": "Plane-wave PAW DFT in our DFT code. rev-vdW-DF2 made the structures and vibrations, from starts that learned potentials proposed, and r²SCAN+rVV10, optB88-vdW and RPBE are single points on those structures. optB88-vdW is close kin to rev-vdW-DF2, so their agreement shows little. RPBE has no dispersion, so it binds large fragments too weakly, to the slab and to each other. A star marks what is adsorbed. Energies are electronic, with no zero-point energy unless they say so. PET-MAD ran with D3 dispersion. The slab is Mo28Si56, with its lowest 42 atoms held, in a cell of 1.25 nm² by 22.5 Å, with a dipole correction. Its k-mesh is 2×2 shifted for structures and 3×3 for energies, which are extrapolated from a Gaussian smearing of 0.2 eV. Each energy had a search for lower electronic states. rev-vdW-DF2's also tested for a magnet, and the other methods have spin only where it found one. Each layer is the lowest that was found with every copy whole and touching the slab, and with no atom of the slab over about 1.8 Å from its site. It has to repeat with the cell, so an order that doesn't fit is missed. Copies may not come within bonding distance, of about 1.25 single bonds, except by metal, Si or B atoms, or as bare P. Nothing here tests a layer against breaking up, or against a compound of the film.", "known_errors": ["Against 9 binding energies of H, O and small molecules on Ru, Rh and Ir, derived from measurements, the mean absolute error was 0.33 eV (29% of the mean size) in rev-vdW-DF2, 0.49 (43%) in r²SCAN+rVV10, 0.33 (29%) in optB88-vdW and 0.29 (25%) in RPBE. In rev-vdW-DF2, all of them were too strong. RPBE's error is mostly that of NH₃ and two alkanes, which it binds too weakly or not at all. In rev-vdW-DF2, 7 differences between them of over 0.2 eV (0.61 on average) were 25% off, and 100% had the right sign. So rev-vdW-DF2 missed our pass mark (0.2 eV and 25%, with differences under 50% off and 85% right in sign). Trends between faces are barely tested. No measured case had a halogen, a precursor or a large ligand, or was on Mo or a compound.", "Against the 7 densest layers seen in vacuum on Ru and Rh, the mean absolute error was 0.10 of a layer (17% of the mean size) in rev-vdW-DF2, 0.14 (23%) in r²SCAN+rVV10, 0.10 (17%) in optB88-vdW and 0.08 (14%) in RPBE. Ours end where one more molecule binds by under 30 kT, partly at assumed temperatures, and Cl's and Br's were 56% and 31% too dense in rev-vdW-DF2, though slow sticking may limit the measured ones. Against 2 measured falls of binding with coverage on Ru, the mean absolute error was 0.18 eV (41% of the mean size) in rev-vdW-DF2, 0.15 (34%) in r²SCAN+rVV10, 0.18 (40%) in optB88-vdW and 0.07 (16%) in RPBE. So rev-vdW-DF2 met our pass mark (20% in the layers, and 0.2 eV and 50% in the falls). No measured case was of a large ligand, or on Mo or a compound.", "For 42 random fragments and faces, a search twice as long from another seed differed by 0.010 eV a copy on average over 216 counts (4% of their mean change with coverage), and 0.24 at worst, where no atom of the slab had moved by over 0.8 Å. Where one had, it was 0.037 eV a copy on average over 69 counts (11% of their mean change with coverage), and 0.23 at worst.", "In 54 random cases with no spin in the narrower cells, VASP's r²SCAN+rVV10 gave the changes in a copy's mean energy with coverage within 0.011 eV of this program's on average (2.4% of their mean size), and 0.05 eV at worst."], "search": "At each count the learned potential PET-MAD began 64 to 112 relaxations, of ordered and random arrangements and of changes to the lowest. Another learned potential also ranked the lowest, with short anneals. DFT relaxed up to 4 of each count, and a lower one may exist.", "reaction": "Mo(solid) → Mo*", "how_to_read": "A further copy's energy is the mean for those added since the row before. Structures have z from the clean slab's highest atom. Only the last listed copy vibrates, with everything else still, and it needn't be a typical one.", "clean_face_in_rev-vdW-DF2": {"sides_Å": [[12.02, 0.0], [-6.0, 10.42]], "repeats_of_its_smallest_cell": 7, "work_function_eV": 4.45, "highest_atoms_Å": "Si -1.30 7.20 -2.26; Si -4.73 10.17 -2.26; Si 2.13 4.22 -2.26; Si 2.99 8.68 -2.26; Si 5.56 1.24 -2.26; Si 6.42 5.71 -2.26; Si 9.86 2.73 -2.26; Si 0.45 9.17 -2.26; Si 3.02 1.73 -2.26; Si 3.88 6.20 -2.26; Si 10.75 0.25 -2.26; Si 7.31 3.22 -2.26; Si -3.84 7.69 -2.26; Si -0.41 4.71 -2.26; Mo -2.14 9.67 -2.31; Mo 0.43 2.23 -2.31; Mo 1.29 6.70 -2.31; Mo 8.16 0.74 -2.31; Mo 4.72 3.72 -2.31; Mo 5.58 8.19 -2.31; Mo -3.00 5.21 -2.31; Si -0.90 9.43 0.00; Si 1.68 1.99 0.00; Si 2.54 6.45 0.00; Si 9.40 0.50 0.00; Si 5.97 3.48 0.00; Si 6.83 7.94 0.00; Si -1.76 4.97 0.00; Si 0.04 6.94 0.00; Si -3.39 9.92 0.00; Si 3.48 3.96 0.00; Si 4.34 8.43 0.00; Si 6.91 0.99 0.00; Si 7.77 5.45 0.00; Si -0.82 2.48 0.00; Mo -2.57 7.44 -0.11; Mo 0.00 0.00 -0.11; Mo 0.86 4.46 -0.11; Mo 1.72 8.93 -0.11; Mo 4.29 1.49 -0.11; Mo 5.15 5.95 -0.11; Mo 8.59 2.98 -0.11"}, "layers": [{"copies": 1, "per_nm²": 0.8, "each_further_copy_eV": {"rev-vdW-DF2": 1.9, "r²SCAN+rVV10": 2.04, "optB88-vdW": 1.81, "RPBE": 1.81, "range": "0.23 eV, 12% of their mean size (0.23 eV without RPBE)", "signs": "agree"}, "in_rev-vdW-DF2": {"copies_by_their_bonds": {"Mo to 2 Mo and 2 Si": 1}, "bonds_to_the_slab_Å": {"Mo–Mo": "2.38 to 3.37", "Mo–Si": "2.33 to 2.37"}, "mean_bader_charge_e": -0.1, "work_function_eV": 4.15, "largest_move_of_a_slab_atom_Å": 0.28, "the_last_copy's_wavenumbers_cm-1": "120 154 237", "structure_Å": "Mo 10.86 1.20 1.68"}}, {"copies": 4, "per_nm²": 3.2, "each_further_copy_eV": {"rev-vdW-DF2": 1.08, "r²SCAN+rVV10": 1.17, "optB88-vdW": 1.06, "RPBE": 0.98, "range": "0.19 eV, 18% of their mean size (0.11 eV without RPBE)", "signs": "agree"}, "mean_of_all_copies_eV": {"rev-vdW-DF2": 1.28, "r²SCAN+rVV10": 1.39, "optB88-vdW": 1.25, "RPBE": 1.19}, "in_rev-vdW-DF2": {"copies_by_their_bonds": {"Mo to 2 Mo and 2 Si": 2, "Mo to 1 Mo and 2 Si": 2}, "bonds_to_the_slab_Å": {"Mo–Mo": "2.64 to 3.19", "Mo–Si": "2.40 to 2.88"}, "to_the_nearest_other_copy_Å": "2.39", "contacts_of_bonding_length_between_copies": {"Mo–Mo": 5}, "mean_bader_charge_e": 0.05, "work_function_eV": 4.08, "largest_move_of_a_slab_atom_Å": 0.24, "the_last_copy_is_bonded": "Mo to 1 Mo and 2 Si", "the_last_copy's_wavenumbers_cm-1": "121 160 210", "structure_Å": "Mo 2.19 3.03 1.86; Mo -0.22 3.54 2.12; Mo 10.69 1.43 1.86; Mo 1.08 0.93 2.12"}}, {"copies": 7, "per_nm²": 5.6, "each_further_copy_eV": {"rev-vdW-DF2": 1.05, "r²SCAN+rVV10": 1.13, "optB88-vdW": 1.02, "RPBE": 0.99, "range": "0.14 eV, 13% of their mean size (0.11 eV without RPBE)", "signs": "agree"}, "mean_of_all_copies_eV": {"rev-vdW-DF2": 1.18, "r²SCAN+rVV10": 1.28, "optB88-vdW": 1.15, "RPBE": 1.1}, "in_rev-vdW-DF2": {"copies_by_their_bonds": {"Mo to 1 Mo and 2 Si": 5, "Mo to 2 Mo and 2 Si": 2}, "bonds_to_the_slab_Å": {"Mo–Mo": "2.52 to 3.27", "Mo–Si": "2.38 to 3.18"}, "to_the_nearest_other_copy_Å": "2.32 to 2.44", "contacts_of_bonding_length_between_copies": {"Mo–Mo": 11}, "mean_bader_charge_e": 0.03, "work_function_eV": 4.14, "largest_move_of_a_slab_atom_Å": 0.28, "the_last_copy_is_bonded": "Mo to 1 Mo and 2 Si", "the_last_copy's_wavenumbers_cm-1": "126 143 208", "structure_Å": "Mo 5.31 2.51 2.25; Mo 6.62 -0.12 2.02; Mo 7.91 1.81 2.15; Mo 6.48 4.54 1.96; Mo 2.97 9.64 1.97; Mo 2.85 3.01 1.88; Mo 4.02 5.09 2.11"}}, {"copies": 9, "per_nm²": 7.2, "each_further_copy_eV": {"rev-vdW-DF2": 0.63, "r²SCAN+rVV10": 0.69, "optB88-vdW": 0.63, "RPBE": 0.58, "range": "0.11 eV, 17% of their mean size (0.06 eV without RPBE)", "signs": "agree"}, "mean_of_all_copies_eV": {"rev-vdW-DF2": 1.06, "r²SCAN+rVV10": 1.15, "optB88-vdW": 1.03, "RPBE": 0.98}, "in_rev-vdW-DF2": {"copies_by_their_bonds": {"Mo to 2 Mo and 2 Si": 4, "Mo to 1 Mo and 2 Si": 4, "Mo to 1 Mo and 1 Si": 1}, "bonds_to_the_slab_Å": {"Mo–Mo": "2.62 to 3.47", "Mo–Si": "2.42 to 3.17"}, "to_the_nearest_other_copy_Å": "2.29 to 2.50", "contacts_of_bonding_length_between_copies": {"Mo–Mo": 18}, "mean_bader_charge_e": 0.03, "work_function_eV": 4.28, "largest_move_of_a_slab_atom_Å": 0.26, "the_last_copy_is_bonded": "Mo to 1 Mo and 2 Si", "the_last_copy's_wavenumbers_cm-1": "126 134 210", "structure_Å": "Mo 5.26 2.48 2.30; Mo 0.62 10.31 2.01; Mo 7.96 1.76 2.13; Mo 6.43 4.52 2.02; Mo 3.21 9.68 1.92; Mo 2.82 2.82 1.85; Mo 3.96 5.03 2.17; Mo 4.56 7.32 2.35; Mo 2.21 7.49 2.33"}}, {"copies": 11, "per_nm²": 8.8, "each_further_copy_eV": {"rev-vdW-DF2": 0.87, "r²SCAN+rVV10": 1.06, "optB88-vdW": 0.84, "RPBE": 0.86, "range": "0.22 eV, 24% of their mean size (0.22 eV without RPBE)", "signs": "agree"}, "mean_of_all_copies_eV": {"rev-vdW-DF2": 1.02, "r²SCAN+rVV10": 1.13, "optB88-vdW": 1.0, "RPBE": 0.96}, "in_rev-vdW-DF2": {"copies_by_their_bonds": {"Mo to 1 Mo and 2 Si": 5, "Mo to 2 Mo and 2 Si": 4, "Mo to 1 Mo and 1 Si": 2}, "bonds_to_the_slab_Å": {"Mo–Mo": "2.53 to 3.33", "Mo–Si": "2.48 to 2.73"}, "to_the_nearest_other_copy_Å": "2.41 to 2.62", "contacts_of_bonding_length_between_copies": {"Mo–Mo": 22}, "mean_bader_charge_e": 0.03, "work_function_eV": 4.65, "largest_move_of_a_slab_atom_Å": 0.2, "the_last_copy_is_bonded": "Mo to 1 Mo and 1 Si", "the_last_copy's_wavenumbers_cm-1": "117 158 174", "structure_Å": "Mo 5.37 7.43 2.21; Mo 4.23 9.80 1.97; Mo 3.89 5.28 2.12; Mo -0.09 10.57 2.04; Mo 6.29 4.81 2.05; Mo -4.83 9.23 2.11; Mo 8.29 1.13 1.98; Mo 2.78 2.69 2.05; Mo 0.29 1.07 2.13; Mo 5.22 2.52 2.38; Mo -2.68 10.78 2.35"}}, {"copies": 14, "per_nm²": 11.2, "each_further_copy_eV": {"rev-vdW-DF2": 0.33, "r²SCAN+rVV10": 0.4, "optB88-vdW": 0.32, "RPBE": 0.3, "range": "0.10 eV, 30% of their mean size (0.08 eV without RPBE)", "signs": "agree"}, "mean_of_all_copies_eV": {"rev-vdW-DF2": 0.88, "r²SCAN+rVV10": 0.97, "optB88-vdW": 0.85, "RPBE": 0.82}, "in_rev-vdW-DF2": {"copies_by_their_bonds": {"Mo to 1 Mo and 2 Si": 9, "Mo to 2 Mo and 2 Si": 3, "Mo to 1 Mo and 1 Si": 1, "Mo to 1 Mo and 3 Si": 1}, "bonds_to_the_slab_Å": {"Mo–Mo": "2.50 to 3.36", "Mo–Si": "2.40 to 3.15"}, "to_the_nearest_other_copy_Å": "2.37 to 2.58", "contacts_of_bonding_length_between_copies": {"Mo–Mo": 34}, "mean_bader_charge_e": 0.03, "work_function_eV": 4.83, "largest_move_of_a_slab_atom_Å": 0.22, "the_last_copy_is_bonded": "Mo to 2 Mo and 2 Si", "the_last_copy's_wavenumbers_cm-1": "102 157 204", "structure_Å": "Mo 1.71 10.08 2.12; Mo 0.52 1.32 2.22; Mo 9.12 1.55 2.44; Mo 6.11 6.89 2.35; Mo -1.66 3.68 2.07; Mo 5.20 4.46 2.25; Mo 6.15 2.07 1.98; Mo 3.93 0.33 2.13; Mo 7.90 4.23 2.36; Mo -3.34 6.51 2.17; Mo 2.99 2.53 2.11; Mo 4.80 9.78 2.25; Mo -4.60 9.32 2.08; Mo 3.69 7.56 1.99"}}, {"copies": 16, "per_nm²": 12.8, "each_further_copy_eV": {"rev-vdW-DF2": 0.39, "r²SCAN+rVV10": 0.45, "optB88-vdW": 0.38, "RPBE": 0.38, "range": "0.07 eV, 18% of their mean size (0.07 eV without RPBE)", "signs": "agree"}, "mean_of_all_copies_eV": {"rev-vdW-DF2": 0.81, "r²SCAN+rVV10": 0.91, "optB88-vdW": 0.79, "RPBE": 0.77}, "in_rev-vdW-DF2": {"copies_by_their_bonds": {"Mo to 1 Mo and 2 Si": 9, "Mo to 2 Mo and 2 Si": 6, "Mo to 1 Mo and 1 Si": 1}, "bonds_to_the_slab_Å": {"Mo–Mo": "2.59 to 3.46", "Mo–Si": "2.42 to 3.09"}, "to_the_nearest_other_copy_Å": "2.43 to 2.70", "contacts_of_bonding_length_between_copies": {"Mo–Mo": 39}, "mean_bader_charge_e": 0.03, "work_function_eV": 5.03, "largest_move_of_a_slab_atom_Å": 0.19, "the_last_copy_is_bonded": "Mo to 2 Mo and 2 Si", "the_last_copy's_wavenumbers_cm-1": "119 158 178", "structure_Å": "Mo 2.41 7.71 2.38; Mo 5.18 7.40 2.28; Mo 1.50 5.44 2.23; Mo 5.49 2.07 2.29; Mo 3.72 0.33 2.24; Mo 0.28 1.18 2.15; Mo 4.16 9.88 2.04; Mo 8.87 1.93 2.31; Mo -4.80 9.34 2.12; Mo 1.22 10.43 2.46; Mo -1.16 3.52 2.01; Mo 2.70 2.70 2.05; Mo 4.06 5.05 2.32; Mo 6.61 4.39 2.04; Mo 0.00 8.28 2.17; Mo -2.98 5.12 2.14"}}, {"copies": 21, "per_nm²": 16.8, "each_further_copy_eV": {"rev-vdW-DF2": 0.11, "r²SCAN+rVV10": 0.15, "optB88-vdW": 0.19, "RPBE": 0.31, "range": "0.20 eV, 105% of their mean size (0.08 eV without RPBE)", "signs": "agree"}, "mean_of_all_copies_eV": {"rev-vdW-DF2": 0.65, "r²SCAN+rVV10": 0.73, "optB88-vdW": 0.65, "RPBE": 0.66}, "in_rev-vdW-DF2": {"copies_by_their_bonds": {"Mo to 1 Mo and 1 Si": 14, "Mo to 2 Mo and 2 Si": 7}, "bonds_to_the_slab_Å": {"Mo–Mo": "2.84 to 3.06", "Mo–Si": "2.46 to 2.78"}, "to_the_nearest_other_copy_Å": "2.60 to 2.66", "contacts_of_bonding_length_between_copies": {"Mo–Mo": 63}, "mean_bader_charge_e": 0.01, "work_function_eV": 5.31, "largest_move_of_a_slab_atom_Å": 0.1, "the_last_copy_is_bonded": "Mo to 1 Mo and 1 Si", "the_last_copy's_wavenumbers_cm-1": "119 152 169", "structure_Å": "Mo 3.44 7.44 1.99; Mo 6.01 6.94 2.49; Mo 1.71 5.44 2.48; Mo 7.73 1.99 2.48; Mo 3.44 0.51 2.48; Mo 0.86 0.98 2.48; Mo 5.15 9.43 2.49; Mo 10.30 1.48 1.99; Mo -4.29 8.94 1.99; Mo 2.57 9.91 2.48; Mo 0.00 3.47 2.49; Mo 2.58 2.98 1.99; Mo 4.30 4.97 2.48; Mo 6.87 4.47 1.99; Mo 0.86 7.94 2.49; Mo -2.58 3.96 2.48; Mo -1.72 8.43 2.48; Mo 0.00 10.42 1.99; Mo -0.86 5.95 1.99; Mo -3.42 6.46 2.48; Mo 5.15 2.48 2.49"}}, {"copies": 22, "per_nm²": 17.6, "each_further_copy_eV": {"rev-vdW-DF2": 3.16, "r²SCAN+rVV10": 2.83, "optB88-vdW": 2.74, "RPBE": 2.55, "range": "0.61 eV, 22% of their mean size (0.42 eV without RPBE)", "signs": "agree"}, "mean_of_all_copies_eV": {"rev-vdW-DF2": 0.76, "r²SCAN+rVV10": 0.82, "optB88-vdW": 0.75, "RPBE": 0.74}, "in_rev-vdW-DF2": {"copies_by_their_bonds": {"Mo to 2 Mo and 2 Si": 10, "Mo to 1 Mo and 2 Si": 4, "Mo to 1 Mo": 4, "no bond to the slab": 2, "Mo to 2 Mo and 1 Si": 2}, "bonds_to_the_slab_Å": {"Mo–Mo": "2.78 to 3.37", "Mo–Si": "2.39 to 3.16"}, "to_the_nearest_other_copy_Å": "2.42 to 2.53", "contacts_of_bonding_length_between_copies": {"Mo–Mo": 68}, "mean_bader_charge_e": 0.02, "work_function_eV": 4.18, "largest_move_of_a_slab_atom_Å": 0.28, "the_last_copy_is_bonded": "Mo to 2 Mo and 1 Si", "the_last_copy's_wavenumbers_cm-1": "129 164 193", "structure_Å": "Mo -2.16 9.00 2.35; Mo 8.70 3.44 3.33; Mo -4.53 8.38 2.21; Mo 0.82 5.16 3.48; Mo 5.31 7.21 2.24; Mo -0.08 10.21 2.14; Mo 0.44 2.91 2.35; Mo 10.38 1.70 2.14; Mo 1.61 8.47 3.33; Mo 2.15 0.75 2.18; Mo 6.47 2.67 2.20; Mo 4.99 4.70 2.24; Mo 2.58 6.45 2.18; Mo 5.96 10.27 3.00; Mo 2.82 3.53 2.21; Mo 3.83 9.24 2.20; Mo 4.34 1.63 3.00; Mo 8.15 0.74 2.23; Mo -0.11 7.12 2.16; Mo -2.53 6.75 3.48; Mo -1.61 4.79 2.16; Mo 7.72 5.45 2.18"}}], "denser_layers": "With 23 copies PET-MAD's relaxations left no such layer: a copy rose out of contact with the slab (32 starts). DFT didn't try that count. So the last row is where the search ended, and a real layer may saturate before or after it.", "unevenness": "In rev-vdW-DF2 these counts lie above patches of a thinner and a denser layer: 4 (2.54 eV a cell), 7 (3.75 eV a cell), 9 (3.72 eV a cell), 11 (4.16 eV a cell), 14 (3.20 eV a cell), 16 (2.69 eV a cell). Either the copies gather into islands, or the cell or the search missed a lower arrangement.", "lower_structures": ["In rev-vdW-DF2, with 22 in the cell, a start in which a copy rose out of contact with the slab ended 1.15 eV a cell lower, so that layer is at best metastable."], "whether_the_methods_agree_on_further_copies": {"margin_eV": 0.05, "on_each_member's_sign": {"agree": 9, "disagree": 0}, "on_each_pair's_order": {"agree": 34, "disagree": 0, "too_close_to_tell": 2}}, "run_times": ["a search for a fragment's layers with the learned potential PET-MAD (112 atoms): 5,273 s on 16 vCPUs (Intel Xeon).", "anneals by molecular dynamics, and relaxations with a learned potential, and not DFT, 9 runs (85 to 106 atoms): 84 to 151 s each on one shared H100.", "relaxations with a learned potential, and not DFT, 9 runs (85 to 106 atoms): 1 to 3 s each on one shared H100.", "rev-vdW-DF2 relaxation of a slab in our DFT code, 36 runs (84 to 106 atoms): 23 to 1,216 s each on 16 vCPUs (AMD EPYC, Intel Xeon).", "rev-vdW-DF2 single point on a slab in our DFT code, with a search for lower electronic states, 11 runs (84 to 106 atoms): 35 to 599 s each on 16 vCPUs (AMD EPYC, Intel Xeon).", "r²SCAN+rVV10 single point on a slab in our DFT code, with a search for lower electronic states, 10 runs (84 to 106 atoms): 113 to 251 s each on 16 vCPUs (AMD EPYC, Intel Xeon).", "optB88-vdW single point on a slab in our DFT code, with a search for lower electronic states, 10 runs (84 to 106 atoms): 41 to 156 s each on 16 vCPUs (AMD EPYC, Intel Xeon).", "RPBE single point on a slab in our DFT code, with a search for lower electronic states, 10 runs (84 to 106 atoms): 21 to 181 s each on 16 vCPUs (AMD EPYC, Intel Xeon).", "rev-vdW-DF2 force constants of an adsorbate by finite differences in our DFT code, 9 runs (85 to 106 atoms): 63 to 243 s each on 16 vCPUs (AMD EPYC, Intel Xeon)."]}